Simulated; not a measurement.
{"formula": "DyCr2Ge2", "space_group": "I4/mmm", "property": "magnetic ground state among collinear orders", "method": {"name": "r²SCAN", "program": "our DFT code", "known_error": "On metals of V to Ni other than oxides and halides in our tests, it told rightly whether a magnet has a net moment or is an antiferromagnet in 82 of 96, made strong magnets' net moments 14% too large on average, and gave moments to 13 of 22 that have no magnetic order. Its competing phases and elements may have used one too. Put on one zero, their energies agreed within 0.13 meV per atom in nine of ten, but about one magnetic run in fifty ended in another state."}, "notes": ["The moments are spins alone, and a site's is that within a sphere whose radius is about 0.4 of its atom's shortest bond.", "Dy is calculated as trivalent, with its 4f electrons held in the core, so their moment and levels are left out. Its PAW file is pslibrary's, regenerated with an added f projector that was set by agreement with VASP.", "r²SCAN can give a metal moments that are too large, or that the real one lacks, and can choose the wrong order.", "r²SCAN's large moments on Cr made several metals' volumes over 5% too large in our tests."], "caution": "Some of these results are doubtful; see the notes after them.", "structure": {"cell": {"a": 4.034, "c": 11.024}, "sites": [["Dy", "2a", 0, 0, 0], ["Cr", "4d", 0, 0.5, 0.25], ["Ge", "4e", 0, 0, 0.3882]], "relaxed_in": "r²SCAN", "starting_structure": "a calculated one from the Materials Project"}, "values": {"magnetic_order_without_4f_moments": "antiferromagnetic", "kind_of_order_is_decided_in_this_method": true, "net_moment_without_4f_moments_μB_per_formula_unit": 0.0, "site_moments_without_4f_moments_μB": {"Cr": [3.09, -3.09]}, "list_of_orders": [{"order": "the ground state's order (spins opposed in all of the Cr–Cr pairs at 2.89 Å and all at 5.49 Å)", "energy_meV_per_magnetic_atom": -291}, {"order": "spins opposed in all of the Cr–Cr pairs at 2.89 Å and none at 5.49 Å", "energy_meV_per_magnetic_atom": -143}, {"order": "spins opposed in half of the Cr–Cr pairs at 2.89 Å and none at 5.49 Å", "energy_meV_per_magnetic_atom": -68}, {"order": "spins opposed in half of the Cr–Cr pairs at 2.89 Å and half at 5.49 Å", "energy_meV_per_magnetic_atom": -42}, {"order": "parallel spins", "energy_meV_per_magnetic_atom": 0}]}, "ground_state": {"method": "r²SCAN", "program": "our DFT code", "energy_above_hull_meV_per_atom": 0}, "notes_on_the_results": {"notes": ["By their coarse meshes of k-points, the list's energies can be several meV off.", "Spins are opposed in all of the Cr–Cr pairs at 2.85 Å and in none at 4.03 Å. The spins form alternating (101) layers, 1.9 Å apart.", "This is the lowest state found from eight collinear starts. The list's distances and energies, per Cr, are from rougher runs with fewer k-points, on the structure relaxed from parallel spins. With the two compared states relaxed and with the full k-points, this state lies 304 meV per Cr below parallel spins. The list leaves out further states, from −27 up."]}}